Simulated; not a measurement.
{"property": "core-level binding energies and their shifts (XPS)", "surface": "amorphous InGaZnO₄ with 6.9 OH per nm²", "species": "What this step leaves on the surface.", "step": "Later ligand exchange, on amorphous InGaZnO₄ with 6.9 OH per nm²: first GaEt₃ binds at O–H and loses Et as C₂H₆; and in this step the grafted group loses Et as C₂H₆ to another O–H", "equation": "O–H* + O–GaEt₂* → (O)₂GaEt* + C₂H₆", "notation": "A star marks what is bound to the surface. The atoms before a grafted atom count the surface's hydrogens that its ligands have taken, and it may be bonded to more. Et is ethyl.", "molecules": ["GaEt₃, triethylgallium (TEGa)", "C₂H₆, ethane"], "structure_from": "r²SCAN+rVV10 in our DFT code relaxed it, after a search with a learned potential. In that functional the step's energy is +0.01 eV, where a negative one is downhill. That doesn't show that the step occurs, and the product may have lower forms.", "series": ["Core levels after a step on several surfaces: first GaEt₃ binds at X–H and loses Et as C₂H₆; and in this step the grafted group loses Et as C₂H₆ to another X–H, changing the surface", "Core levels after a step on amorphous InGaZnO₄ with 6.9 OH per nm²: first MEt₃ binds at O–H and loses Et as C₂H₆; and in this step the grafted group loses Et as C₂H₆ to another O–H, changing the central atom M", "Core levels after a step on amorphous InGaZnO₄ with 6.9 OH per nm²: first GaL₃ binds at O–H and loses L as HL; and in this step the grafted group loses L as HL to another O–H, changing the ligand L", "Core levels after a step on amorphous InGaZnO₄ with 6.9 OH per nm²: GaEt₃ loses one Et after another, the first as it arrives from the gas, changing the number of ligands already lost"], "slab": "The slab was cut from a glass that the learned potential PET-MAD-S 1.6 quenched from the melt, and that r²SCAN+rVV10 relaxed to zero stress. Its lower part is held, and carries three split water molecules. That potential placed the water, and annealed the slab, and r²SCAN+rVV10 then chose among several forms. Here its cell has 55 O, 12 Zn, 12 In, 13 Ga, 17 H and 2 C in all, on 1.16 nm², which makes 0.86 of the added species per nm². This is one patch of 1.2 nm² of one glass, whose sites differ from each other and from other patches'. The clean face is metastable, as a rearranged form of a slab of 105 atoms lies about 0.4 eV lower in r²SCAN+rVV10.", "definition": "A binding energy is the energy that takes one electron out of that atom's core shell, with the other electrons relaxed and the nuclei held, as in the main line of an X-ray photoelectron spectrum (XPS). It counts from the clean face's vacuum level, with the substrate's own lines held where they are on the clean face, as spectra are aligned in practice. A measured spectrum counts from the sample's Fermi level, and so lies several eV lower, so it's the distances between the lines here, the substrate's included, that compare with one. A shift is this line less the other, so that a positive one is a higher binding energy. Its initial-state part is the change in the depth of the shell's Kohn–Sham level without a hole, and its final-state part is the rest, which is negative where the hole is better screened. Satellites, multiplets and vibrations are left out.", "method": "Plane-wave PAW DFT in VASP 6.6.1, in r²SCAN, HSE06 and PBEsol, all on that one structure, with a cutoff of 450 eV, real-space projectors, Gaussian smearing of 0.05 eV, the Γ point, and the Coulomb kernel cut off across the vacuum. The PAW files are O, Zn, In_d, Ga_d, H and C. Each energy is the difference of two self-consistent total energies, with and without the hole (ΔSCF). The hole is spherical and has no spin, and the rest of the core is frozen. The runs have no spin. The electron leaves the slab. Our own classical correction turns the thin slab, with a hole in every cell, into a thick solid with one hole. It treats the hole as a charge in a layered dielectric (after Komsa and Pasquarello, Phys. Rev. Lett. 110, 095505, 2013), whose permittivity is the slab's own answer to a field in r²SCAN. With a hole the bands' fillings are held, with few or no empty bands, so VASP's warnings of too few bands and of their order are expected. The energy is minimised until a step gains under 3 meV, or for at most 16 steps (twice, if those still gain over 30), in PBEsol from the ground state's orbitals, and then in each other functional from the last one's. That aims at the state which grows out of the ground state, though where the hole pulls an empty level down, electrons can drift into it. Charges are Bader's, from critic2, and count the hole's own. They're only a rough guide to a shift, since a hole makes its atom's basin swell, and the border between two atoms of one element moves easily. So a species' gain of Bader electrons overstates what the hole draws from the slab, most of all where its atom is bonded to the surface. A bond here is a distance within about 0.4 Å of the sum of two covalent radii.", "scale": "The calculation gives only differences, so each functional is made to match one measured line of each element, which no shift depends on: Ga 2p3/2 at 1116.4 eV from the Fermi level in gallium (as given by the X-Ray Data Booklet), with HSE06 made to match r²SCAN on GaMe3 gas instead; C 1s at 290.84 eV in CH4 gas (as given by Wang and Chong, 2025); O 1s at 539.9 eV in H2O gas (as given by Ozaki et al., 2016); In 3d5/2 at 443.9 eV from the Fermi level in indium (as given by the X-Ray Data Booklet), with HSE06 made to match r²SCAN on InMe3 gas instead; Zn 2p3/2 at 1021.8 eV from the Fermi level in zinc (as given by the X-Ray Data Booklet), with HSE06 made to match r²SCAN on ZnMe2 gas instead. ", "known_errors": "Our lab check was on OH, water and small molecules on oxides, half of them on TiO₂. r²SCAN missed 14 measured shifts between two lines of one element in one sample by 0.30 eV on average, or 11% of their mean size (HSE06 by 0.31 eV and PBEsol by 0.29 eV), and by 1.1 at most, and had the right sign in 14 of the 14 of 0.2 eV or more. It missed 4 distances between lines of unlike elements by 0.34 eV on average, or 0.16% (HSE06 by 0.26 eV and PBEsol by 0.53 eV), and by 0.5 at most. That met our own marks. It had no case like this one, with such a species on this sort of substrate, so these values' errors may be larger. The scale of Ga, In and Zn is set in a metallic crystal, and carries over to other materials less well. On such scales r²SCAN's binding energies of gases were off from measurements by -0.1 to +0.1 eV for Sn, -1.2 to -0.3 eV for Ti, -1.1 to -0.3 eV for Cr, +0.3 to +0.4 eV for Fe and +0.2 to +0.9 eV for Co (at most 0.3%), and no other element was tested. A distance between such a line and another element's has that error too, and shifts between like compounds should be surer. On the molecules by which we chose the PAW files, r²SCAN's shifts differed on average from those of all-electron PySCF, whose whole core relaxes, by 0.04 eV for Ga (2%; 4 molecules; 0.29 eV in the final-state part alone), 0.05 eV for C (1%; 10 molecules; 0.03 eV in the final-state part alone), 0.03 eV for O (2%; 8 molecules; 0.05 eV in the final-state part alone), 0.04 eV for In (2%; 3 molecules; 0.08 eV in the final-state part alone) and 0.14 eV for Zn (6%; 3 molecules; 0.29 eV in the final-state part alone). In tests on a few insulators and semiconductors, a line moved by 0.03 eV on average and 0.16 at most with the holes twice as far apart, at the same coverage (21 holes, in PBEsol); by 0.03 eV on average and 0.10 at most with a thicker slab (9 holes, in PBEsol); by 0.01 eV on average and 0.08 at most with a finer k-mesh (15 holes, in PBEsol); by 0.03 eV on average and 0.13 at most with a cutoff of 600 eV and exact projectors (9 holes, in r²SCAN). Between our thin slabs of one compound, the distance of the substrate's own lines from each other varies by up to about 0.4 eV (0.7 in SrTiO₃). No shift of a surface species from a free molecule was checked against measurements, and such a one also has the error of the face's vacuum level. The lines are for this coverage, and include the field of the species in the other cells. In three PBEsol tests outside metals, a quarter of the coverage moved a line by 0.14 to 0.37 eV, or 14 to 27% of the species' change to the vacuum level. A line also depends on its structure: bonds 0.02 Å shorter moved one molecule's Hf 4f by 0.22 eV.", "substrate": {"about": "Its own lines are of a hole on one atom near the clean slab's middle, which is only 5 Å under its outermost atoms, moved by their initial-state shifts to the mean of that element's atoms there.", "binding_energy_eV": {"In 3d5/2": {"r²SCAN": 448.97, "HSE06": 449.05, "PBEsol": 448.82}, "Ga 2p3/2": {"r²SCAN": 1121.72, "HSE06": 1121.84, "PBEsol": 1121.49}, "Zn 2p3/2": {"r²SCAN": 1025.85, "HSE06": 1025.97, "PBEsol": 1025.75}, "O 1s": {"r²SCAN": 534.55, "HSE06": 534.54, "PBEsol": 534.64}}, "standard_deviation_of_those_atoms'_levels_in_r²SCAN_eV": {"In": 0.35, "Ga": 0.36, "Zn": 0.21, "O": 0.43}, "electronic_permittivity_in_the_slab's_middle_in_r²SCAN": 4.0, "change_of_the_vacuum_level_from_the_clean_face's_in_r²SCAN_eV": 0.33}, "lines": [{"line": "Ga 2p3/2", "atom": "Ga1", "which_is": "Ga in C2H5Ga, bonded to C, and to 3 O of the surface", "atoms_like_it_with_itself": 1, "bond_lengths_ang": {"C": [1.94], "surface O": [1.89, 1.93, 1.94]}, "height_over_the_clean_face's_outermost_heavy_atom_ang": -0.5, "binding_energy_eV": {"r²SCAN": 1122.1, "HSE06": 1122.19, "PBEsol": 1121.94}, "shifts": [{"from": "the substrate's own line", "eV": {"r²SCAN": 0.38, "HSE06": 0.35, "PBEsol": 0.45}, "initial-state_part_in_r²SCAN_eV": 0.25, "final-state_part_in_r²SCAN_eV": 0.13}, {"from": "free GaEt3's Ga bonded to 3 C", "eV": {"r²SCAN": -0.66, "HSE06": -0.58, "PBEsol": -0.72}, "initial-state_part_in_r²SCAN_eV": 0.03, "final-state_part_in_r²SCAN_eV": -0.69}], "in_r²SCAN": {"bader_charge_without_and_with_the_hole_e": [1.62, 1.96], "species'_gain_of_bader_electrons_with_the_hole": 0.39, "correction_for_the_hole's_images_already_included_eV": 2.78}}, {"line": "C 1s", "atom": "C2", "which_is": "C in C2H5Ga, bonded to 2 H, C and Ga", "atoms_like_it_with_itself": 1, "bond_lengths_ang": {"H": [1.09, 1.09], "C": [1.53], "Ga": [1.94]}, "height_over_the_clean_face's_outermost_heavy_atom_ang": 1.0, "binding_energy_eV": {"r²SCAN": 288.74, "HSE06": 288.77, "PBEsol": 288.84}, "shifts": [{"from": "free GaEt3's C bonded to 2 H, C and Ga", "eV": {"r²SCAN": -0.75, "HSE06": -0.74, "PBEsol": -0.77}, "initial-state_part_in_r²SCAN_eV": 0.2, "final-state_part_in_r²SCAN_eV": -0.95}], "in_r²SCAN": {"bader_charge_without_and_with_the_hole_e": [-0.35, -1.18], "species'_gain_of_bader_electrons_with_the_hole": 0.24, "correction_for_the_hole's_images_already_included_eV": 2.99}}, {"line": "C 1s", "atom": "C3", "which_is": "C in C2H5Ga, bonded to 3 H and C", "atoms_like_it_with_itself": 1, "bond_lengths_ang": {"H": [1.09, 1.09, 1.09], "C": [1.53]}, "height_over_the_clean_face's_outermost_heavy_atom_ang": 1.2, "binding_energy_eV": {"r²SCAN": 289.31, "HSE06": 289.33, "PBEsol": 289.31}, "shifts": [{"from": "free GaEt3's C bonded to 3 H and C", "eV": {"r²SCAN": -1.02, "HSE06": -1.01, "PBEsol": -1.03}, "initial-state_part_in_r²SCAN_eV": -0.04, "final-state_part_in_r²SCAN_eV": -0.98}], "in_r²SCAN": {"bader_charge_without_and_with_the_hole_e": [0.01, -1.08], "species'_gain_of_bader_electrons_with_the_hole": 0.15, "correction_for_the_hole's_images_already_included_eV": 3.05}}, {"line": "O 1s", "atom": "O4", "which_is": "surface O bonded to H and In, and to Ga of the species", "atoms_like_it_with_itself": 1, "bond_lengths_ang": {"H": [0.99], "In": [2.34], "species Ga": [1.94]}, "hydrogen_bonds": ["donated to O, 1.71 Å from the H"], "height_over_the_clean_face's_outermost_heavy_atom_ang": -2.0, "binding_energy_eV": {"r²SCAN": 536.1, "HSE06": 536.09, "PBEsol": 536.08}, "shifts": [{"from": "the substrate's own line", "eV": {"r²SCAN": 1.55, "HSE06": 1.56, "PBEsol": 1.44}, "initial-state_part_in_r²SCAN_eV": 0.77, "final-state_part_in_r²SCAN_eV": 0.78}], "in_r²SCAN": {"bader_charge_without_and_with_the_hole_e": [-1.36, -0.9], "correction_for_the_hole's_images_already_included_eV": 2.63}}, {"line": "O 1s", "atom": "O5", "which_is": "surface O bonded to Ga and In, and to Ga of the species", "atoms_like_it_with_itself": 2, "bond_lengths_ang": {"Ga": [1.89], "In": [2.05], "species Ga": [1.93]}, "height_over_the_clean_face's_outermost_heavy_atom_ang": -0.4, "binding_energy_eV": {"r²SCAN": 535.21, "HSE06": 535.24, "PBEsol": 535.34}, "shifts": [{"from": "the substrate's own line", "eV": {"r²SCAN": 0.66, "HSE06": 0.71, "PBEsol": 0.69}, "initial-state_part_in_r²SCAN_eV": 0.29, "final-state_part_in_r²SCAN_eV": 0.37}], "in_r²SCAN": {"bader_charge_without_and_with_the_hole_e": [-1.23, -0.76], "range_of_the_like_atoms'_initial-state_shifts_from_this_one_eV": [0.0, 0.07], "correction_for_the_hole's_images_already_included_eV": 2.71}}], "agreement_of_the_functionals": {"shifts_whose_sign_they_agree_on": 6, "shifts_whose_sign_they_disagree_on": 0, "their_mean_span": "0.08 eV, or 9% of the shifts' mean size"}, "clean_face's_top_atoms'_binding_energies_in_r²SCAN_eV": ["O bonded to H, Ga and In, 2.7 Å deep: 535.99", "O bonded to H, Ga and In, 0.3 Å deep: 537.20", "Ga bonded to 4 O, 2.0 Å deep: 1121.90", "Ga bonded to 4 O, 2.5 Å deep: 1122.23", "O bonded to H and Ga, 0.0 Å deep: 536.09", "O bonded to H and Ga, 0.4 Å deep: 536.46", "O bonded to H and 2 Zn, 1.8 Å deep: 536.45", "O bonded to H, In and Zn, 0.5 Å deep: 535.83", "Ga bonded to 5 O, 1.8 Å deep: 1122.26"], "structure": {"about": "In Å, with z along the outward normal. The atoms with lines are numbered, and the rest of the species and the slab's nearest atoms follow.", "cell_ang": [[10.829, 0.0, 0.0], [0.318, 10.751, 0.0], [0.0, 0.0, 24.0]], "atoms": ["Ga1 0.00 0.00 0.00", "C2 0.88 0.76 1.56", "C3 0.87 2.29 1.67", "O4 -0.59 1.10 -1.47", "O5 -1.75 -0.81 0.15", "H -0.14 2.70 1.56", "H 1.25 2.61 2.64", "H 1.52 2.74 0.92", "H 1.91 0.39 1.56", "H 0.37 0.31 2.41", "H -0.40 2.07 -1.34", "O 0.68 -1.59 -0.76", "Ga -2.67 0.16 -1.18", "H 0.51 3.88 -0.44", "In -1.27 -2.57 -0.79", "In -0.49 0.41 -3.71", "O 3.39 4.15 0.15", "H 3.96 2.21 0.80", "O -2.02 -0.75 -2.68", "O 0.08 3.71 -1.29", "O 4.38 1.34 0.71", "H 3.25 5.02 0.54", "O -3.25 1.69 -0.28", "O 0.37 2.35 -4.09", "O 1.43 -0.40 -3.38", "O -4.62 -0.17 -1.26", "Ga 1.82 -1.73 -2.19", "Zn 1.25 3.65 -2.88", "O -3.94 -2.87 -1.57"]}, "run_times": ["the ground state of a slab in VASP, in PBEsol and then r²SCAN and then HSE06, with its answer to a field (111 atoms): 1,499 s on 16 vCPUs (AMD EPYC).", "a core hole of a slab in VASP, in PBEsol and then r²SCAN and then HSE06, 5 runs (111 atoms): 863 to 1,322 s each on 16 vCPUs (AMD EPYC, Intel Xeon)."]}